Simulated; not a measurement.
{"formula": "Li2CuRuF8", "space_group": "Cmmm", "property": "Mössbauer parameters", "of": {"nucleus": "99Ru"}, "method": {"name": "r²SCAN", "program": "dft", "known_error": "In our tests its isomer shifts missed 11 measured ones by 0.06 mm/s on average, of a range of 1.9."}, "notes": ["The parameters are for atoms at rest. Velocities are for the γ ray of 89.4 keV. They are calculated without the U, on the structure and in the magnetic order that r²SCAN+U gave. The coupling is eQVzz, for the excited level's tabulated quadrupole moment Q of +231 mb (Stone, IAEA, INDC(NDS)-0833, 2021).", "The hyperfine field rests on the calculated magnetic order, leaves out its orbital and dipolar parts, which can be as large, and isn't given as a value. In our tests on two oxides, with parallel spins, it was 0.9 and 2.9 times the measured one.", "The isomer shift is against Ru metal, from the density at the nucleus by a straight line that is fitted to the measured shifts of 11 sites. Four of those are complex ions, which we calculated in salts of our own choice. We haven't compared this nucleus's calculated couplings with measured ones.", "The gradients are those of the magnetic state, whose order, uneven filling of the orbitals or slight distortion can give a site a gradient or an asymmetry that the structure's symmetry forbids.", "The gradient at Ru depends on how its open d shell is filled, which spin–orbit coupling, left out here, can change. In our tests on four salts of Fe with nearly degenerate d orbitals, the splittings were mostly 1.6 to 3 times too large.", "The remaining notes are on the crystal's structure and ground state.", "r²SCAN+U can choose the wrong magnetic order, or give one to a crystal that really has none.", "Where Cu is beyond divalent, the gap and the moments can be false: r²SCAN with a U gave both to LaCuO₃, whose films are paramagnetic metals (Wang et al., arXiv:2504.07369, 2025)."], "caution": "The crystal's structure or ground state is in some doubt; see the notes after the results.", "values": {"sites": {"Ru": {"isomer_shift_mm_per_s": -0.31, "quadrupole_coupling_mm_per_s": 1.29, "Vzz_1e21_V_per_m2": 16.6, "asymmetry": 0.18, "Vzz_axis": "along a (towards a neighbouring F)", "contact_hyperfine_field_T": null}}}, "structure": {"cell": {"a": 6.335, "b": 6.544, "c": 6.39}, "sites": [["Li", "4k", 0, 0, 0.2223], ["Cu", "2b", 0.5, 0, 0], ["Ru", "2c", 0.5, 0, 0.5], ["F", "4g", 0.2074, 0, 0], ["F", "4h", 0.2042, 0, 0.5], ["F", "8n", 0, 0.3045, 0.2699]], "relaxed_in": "r²SCAN+U (U = 3 eV on Cu)", "starting_structure": "a calculated one from the Alexandria database"}, "ground_state": {"method": "r²SCAN+U", "program": "dft", "energy_above_hull_meV_per_atom": 19, "magnetic_order": "antiferromagnetic", "kind_of_order_is_decided_in_this_method": false}, "notes_on_the_results": {"notes": ["At Ru the calculation gives a contact hyperfine field of size 43.5 T.", "By Löwdin's projections, Ru's d orbitals hold 5.85 electrons, and dxy + dx²−y² − (dxz + dyz)/2 − dz² is +0.65, with z along the axis of Vzz. These counts move charge from anions to cations, so they compare only between sites with like neighbours, and to about 0.03 electron. A positive imbalance makes Vzz more positive, but uneven p orbitals, which aren't counted, often outweigh it.", "The remaining notes are on the crystal's structure and ground state.", "The magnetic order is undecided, since the lowest states are too close to rank with confidence.", "The gap depends on the order: in r²SCAN+U and on the same k-points, another state, with a net moment of 3.0 μB per formula unit, has a gap that is 0.05 eV narrower.", "The electrons with a U may settle in several states, and this is the lowest that a search found in this cell.", "The crystal has moments on Ru, which has no U, and in our tests on such compounds the gap in r²SCAN+U was typically a third of HSE06's.", "The ground state leaves out spin–orbit coupling, which is strong on Ru, and can change or remove the moments, and with them the order and any gap."]}, "run_times": {"this_property": ["r²SCAN single point (24 atoms, 36 k-points, spin-polarised): 60 s on 4 vCPUs (Intel Xeon).", "r²SCAN single point, 2 runs (24 atoms, 140 k-points, spin-polarised): 58 to 70 s each on 16 vCPUs (Intel Xeon).", "r²SCAN single point with electric field gradients (24 atoms, 140 k-points, spin-polarised): 17 s on 16 vCPUs (AMD EPYC).", "Together these used 43 vCPU-minutes."]}}